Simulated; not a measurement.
{"formula": "ScNi7", "space_group": "Fm-3m", "property": "optical response and colour of a metal", "method": {"name": "r²SCAN", "program": "dft", "known_error": "In our tests on 21 metals, its reflectance near 633 nm missed the measured one by 4 percentage points in the median, but by 19 to 28 in copper, TiN and AuAl₂, and in an earlier test by 38 in VN."}, "notes": ["The spectrum is that of independent particles, without local fields or spin–orbit coupling. The free electrons' damping isn't calculated, but taken as 0.1 eV. The transitions between bands are smeared by 0.1 eV, and their lifetimes, which would smooth peaks and dips, are left out.", "A reflectance is a flat surface's at normal incidence, and the colour is that of its mirror reflection in daylight. They and ε are means over polarisations. The film is free-standing and has that mean ε, and the sunlight is AM1.5G. The sphere is far smaller than the wavelength, and a value for a range is a mean over photon energy.", "These are the figures of the magnetic order that is given, and can change much with that order. The plasma energy and colour can be far off if the moments are false.", "The lowest plasmon is taken as the first energy at which ε₁ rises through zero with an ε₂ under 2, or under 5 if that zero is sharp. The strongest peak of energy loss can lie far higher. Over 8 eV ε₁ often grazes zero, so the plasmon can be many eV wide, and another zero could have counted. Its energy hasn't been tested against measurement.", "The remaining notes are on the crystal's structure and ground state.", "r²SCAN can give a metal moments that are too large, or that the real one lacks, and can choose the wrong order."], "values": {"unscreened_plasma_energy_of_free_electrons_eV": 4.57, "lowest_plasmon_eV": 11.24, "interband_onset_eV": null, "reflectance_percent": {"450 nm": 48, "550 nm": 62, "633 nm": 65, "650 nm": 65}, "permittivity_at_633_nm": {"ε1": -10, "ε2": 21}, "interband_ε2": {"0.5 eV": 89, "0.75 eV": 54, "1 eV": 52, "1.25 eV": 33, "1.5 eV": 27, "2 eV": 20, "3 eV": 14, "5 eV": 10}, "plasmonic_quality_−ε1/ε2_at_633_nm": 0.5, "colour_CIELAB": {"L*": 82, "a*": 2, "b*": 12, "C*": 12}, "sunlight_absorbed_by_an_opaque_piece_percent": 34, "daylight_through_a_10_nm_film_percent": 28, "absorption_of_a_small_sphere_in_water_um2_per_um3": {"400 to 700 nm": 18, "700 to 1350 nm": 4.0}, "mean_interband_ε2_from_800_to_2500_nm": 47}, "structure": {"cell": {"a": 7.147}, "sites": [["Sc", "4a", 0, 0, 0], ["Ni", "4b", 0.5, 0.5, 0.5], ["Ni", "24d", 0, 0.25, 0.25]], "relaxed_in": "r²SCAN", "starting_structure": "a calculated one from the Alexandria database"}, "ground_state": {"method": "r²SCAN", "program": "dft", "energy_above_hull_meV_per_atom": 100, "magnetic_order": "ferromagnetic"}, "notes_on_the_results": {"notes": ["With the transitions between bands, the lowest plasmon lies at 11.24 eV, where the mean ε₁ rises through zero and ε₂, with the free electrons' part, is 1.7.", "The mean ε₂ of the transitions between bands is already over 1 at 0.3 eV, the lowest energy that is looked at, so no onset is given. A clear window, in which it stays under 1 just above the plasmon, is looked for only where the plasmon lies under 5 eV.", "The absorption of a small sphere of it in water has no strong, clear peak between 0.5 and 5 eV, but rises to 54 μm² per μm³ by 5 eV. The sphere's plasmon needs ε₁ near −3.5 and a small ε₂."]}, "run_times": {"this_property": ["r²SCAN single point with independent-particle optics (8 atoms, 1,024 k-points, 142 bands, k·p interpolation between the k-points, spin-polarised): 2.5 min on 4 vCPUs (AMD EPYC)."]}}